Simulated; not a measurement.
{"formula": "SnGe2Se2S", "space_group": "Cmc2_1", "property": "Bader charges", "method": {"name": "r²SCAN+rVV10, with Bader's analysis of the density", "program": "our DFT code", "known_error": "In our tests on over 100 crystals, our DFT code's and VASP's mean charges of an element differed by 0.01 e in the median, and by about 0.3 e at most, in perchlorates, where our DFT code's match a calculation with all the electrons."}, "notes": ["A Bader charge is not an oxidation state: in a salt it's usually smaller, and in an alloy it also counts how the atoms share the space.", "Our own script averages the atoms' charges, and gives any maximum of the density on a bond between two like atoms of a non-metal or metalloid to those atoms.", "The values leave out spin–orbit coupling.", "The remaining notes are on the crystal's structure and ground state.", "The gap in r²SCAN+rVV10 is typically 20 to 30% too narrow, by our tests."], "structure": {"cell": {"a": 15.161, "b": 8.635, "c": 5.853}, "sites": [["Sn", "4a", 0, 0.183, 0], ["Ge", "8b", 0.1485, 0.3527, 0.4822], ["Se", "8b", 0.1471, 0.3581, 0.9208], ["S", "4a", 0, 0.2635, 0.4327]], "relaxed_in": "r²SCAN+rVV10", "starting_structure": "a calculated one from the Alexandria database"}, "values": {"mean_charges_e": {"Sn": 0.92, "Ge": 0.76, "Se": -0.74, "S": -0.95}, "mean_basin_volumes_Å3": {"Sn": 31.9, "Ge": 24.0, "Se": 34.2, "S": 29.9}}, "ground_state": {"method": "r²SCAN+rVV10", "program": "our DFT code", "energy_above_hull_meV_per_atom": 173, "magnetic_order": "none"}, "notes_on_the_results": {"notes": ["The basins leave out 7% of the cell, where the density is under 0.001 electrons per bohr³."]}, "run_times": {"this_property": ["Our DFT code, r²SCAN+rVV10 single point with Bader charges (12 atoms, 120 k-points): 51 s on 4 vCPUs (AMD EPYC)."]}}